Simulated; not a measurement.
{"formula": "C18H28N4O8", "space_group": "P-1", "property": "band gap under pressure", "method": {"name": "r²SCAN+rVV10, from cells of slightly less and more volume with the shape and atoms relaxed, at 0 K", "program": "dft", "known_error": "In our tests of r²SCAN on nine mostly stiff crystals without moments, the gap's dE/d ln V was on average 1.0 eV from the measured one and its dE/dP 7 meV per GPa, though a soft crystal's error per GPa can be many times that."}, "notes": ["The remaining notes are on the crystal's structure and ground state.", "The gap in r²SCAN+rVV10 is typically 20 to 30% too narrow, by our tests."], "caution": "Some of these results are doubtful; see the notes after them.", "values": {"gap_slope_with_pressure_meV_per_GPa": null, "gap_slope_with_log_volume_eV": null, "least_direct_gap_slope_with_log_volume_eV": null, "hydrostatic_bulk_modulus_GPa": null}, "structure": {"cell": {"a": 5.329, "b": 7.882, "c": 12.554, "alpha": 76.95, "beta": 81.79, "gamma": 85.89}, "sites": [["C", "2i", 0.1525, 0.3231, 0.4085], ["C", "2i", 0.2048, 0.4053, 0.9039], ["C", "2i", 0.2417, 0.9022, 0.882], ["C", "2i", 0.2735, 0.7685, 0.2676], ["C", "2i", 0.3147, 0.8972, 0.7621], ["C", "2i", 0.3702, 0.198, 0.3839], ["C", "2i", 0.3869, 0.3476, 0.8176], ["C", "2i", 0.4208, 0.6863, 0.3452], ["C", "2i", 0.4307, 0.1955, 0.262], ["H", "1a", 0, 0, 0], ["H", "1g", 0, 0.5, 0.5], ["H", "2i", 0.0279, 0.4526, 0.8712], ["H", "2i", 0.0945, 0.8398, 0.2737], ["H", "2i", 0.1684, 0.2977, 0.9751], ["H", "2i", 0.1641, 0.8307, 0.7384], ["H", "2i", 0.2257, 0.4642, 0.6746], ["H", "2i", 0.2816, 0.5111, 0.9312], ["H", "2i", 0.2811, 0.1341, 0.235], ["H", "2i", 0.31, 0.0308, 0.7129], ["H", "2i", 0.3228, 0.0678, 0.4332], ["H", "2i", 0.3408, 0.7919, 0.0894], ["H", "2i", 0.3964, 0.6705, 0.4332], ["H", "2i", 0.4332, 0.3291, 0.2133], ["H", "2i", 0.4634, 0.7666, 0.5852], ["O", "2i", 0.0044, 0.6285, 0.6576], ["O", "2i", 0.0533, 0.0074, 0.9023], ["O", "2i", 0.1448, 0.3745, 0.4994], ["O", "2i", 0.3557, 0.8062, 0.9539], ["N", "2i", 0.3699, 0.3844, 0.7096], ["N", "2i", 0.3976, 0.7469, 0.1674]], "relaxed_in": "r²SCAN+rVV10", "starting_structure": "a measured one from the Crystallography Open Database"}, "ground_state": {"method": "r²SCAN+rVV10", "program": "dft", "energy_above_hull_meV_per_atom": 124, "band_gap_eV": 5.06, "magnetic_order": "none"}, "notes_on_the_results": {"notes": ["Under pressure the structure rearranges, with atoms moving by up to 0.13 Å, so the numbers that follow may be far off, and don't count as results. With 2% less and more volume (steps of 0.02 in ln V), and the shape and atoms relaxed, the pressure changes by +0.22 and −0.15 GPa, which is a bulk modulus of 9.3 GPa. Each 1% of volume changes a by 0.05%, b by 0.40% and c by 0.30%, and the angles too. The r²SCAN+rVV10 gap changes by −16 meV when squeezed and by +14 meV when stretched, so dE/d ln V is 0.73 eV and dE/dP is −78.6 meV per GPa. The least direct gap changes by −12 meV when squeezed and by +10 meV when stretched, so its dE/d ln V is 0.55 eV and its dE/dP is −59.2 meV per GPa.", "The remaining notes are on the crystal's structure and ground state.", "Its volume ends 8% smaller than in the measured structure from which it began. The calculation leaves out thermal and zero-point expansion."]}, "run_times": {"this_property": ["r²SCAN+rVV10 relaxation in a fixed cell, 11 runs (58 atoms, 84 k-points): from 22 s (1 step) to 88 s (10 steps) on 16 vCPUs (AMD EPYC), summing to 12 min.", "r²SCAN+rVV10 single point with band energies, 3 runs (58 atoms, 24 k-points): from 10 s (bands at 38 k-points) to 16 s (bands at 48 k-points) on 16 vCPUs (AMD EPYC), summing to 40 s.", "Together these used 3.4 vCPU-hours."]}}